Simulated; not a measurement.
{"formula": "Fe3PdSb8", "space_group": "P2/m", "property": "relaxed structure and formation energy", "method": {"name": "r²SCAN", "program": "dft", "known_error": "On magnetic metals in our tests, it missed measured formation enthalpies by 0.08 eV per atom and volumes by 2% on average. Its competing phases and elements may have used any of our builds. Put on one zero, their energies agreed within 0.13 meV per atom in nine of ten, but about one magnetic run in fifty ended in another state."}, "notes": ["A learned potential took the relaxation's first steps, and DFT finished it. No distortion of lower symmetry was looked for, except any that an order of spins or orbitals brings, so the crystal may be unstable against one.", "The values with spin–orbit coupling rest on a further run, with no atom moved and the spins started along c. All the others leave it out.", "The hull is built from a list of measured and predicted phases of these elements, in the same method. Most of those were relaxed by a learned potential and then loosely by DFT, which in a few left the potential's cell as it was.", "In our tests the cohesive energies of 22 transition metals missed by 0.4 eV per atom on average, and a compound carries its elements' errors in proportion.", "The states at the Fermi level are averaged over about 0.1 eV.", "A label such as Fe1 counts that element's sites, in the structure's order.", "Our list of phases has no other structure of this formula, so none was compared.", "r²SCAN puts the magnetic metals Cr, Fe and Co too low in energy beside many of their compounds, so one that has been made can seem unstable, most of all where that element is among its competing phases. In our tests, the formation energies of CoSb, Co₂P, Zr₂Co, HfCo₂, FeGe, FeSi and Cr₃Si lay about 0.1 to 0.2 eV per atom above measured ones, but those of Pt's alloys with Cr or Fe (CrPt₃, FePt, FePt₃ and Fe₃Pt) lay about as far below.", "r²SCAN can give a metal moments that are too large, or that the real one lacks, and can choose the wrong order."], "caution": "Some of these results are doubtful; see the notes after them.", "values": {"formation_energy_eV_per_atom": -0.035, "energy_above_hull_meV_per_atom": 58, "cohesive_energy_eV_per_atom": 3.24, "band_gap_eV": 0.0, "states_at_fermi_level_per_eV_per_atom": 0.18, "unenhanced_sommerfeld_coefficient_mJ_per_K2_per_mol_of_atoms": 0.43, "density_g_per_cm3": 8.07, "volume_Å3_per_atom": 21.41, "magnetic_order": "antiferromagnetic", "kind_of_order_is_decided_in_this_method": false, "net_moment_μB_per_formula_unit": 0.0, "formation_energy_with_spin_orbit_eV_per_atom": -0.032, "band_gap_with_spin_orbit_eV": 0.0, "states_at_fermi_level_with_spin_orbit_per_eV_per_atom": 0.18, "dimensions_of_bonding": 3, "is_polar": false, "nearest_neighbours_Å": {"Fe–Sb": 2.53, "Pd–Sb": 2.69}, "neighbours": {"Fe1": "6 Sb (4 at 2.62 and 2 at 2.63 Å) [octahedron, angles 82 to 98°]", "Fe2": "6 Sb (1 at 2.53, 3 at 2.57 and 2 at 2.58 Å) [octahedron, angles 83 to 96°]", "Pd": "6 Sb (4 at 2.69 and 2 at 2.71 Å) [octahedron, angles 79 to 101°]", "Sb1": "2 Fe at 2.57 Å, 1 Pd at 2.71 Å and 1 Sb at 2.89 Å", "Sb2 and Sb3": "3 Fe at 2.57 to 2.63 Å and 1 Sb at 2.89 to 2.92 Å", "Sb4": "1 Fe at 2.53 Å, 2 Pd at 2.69 Å and 1 Sb at 2.87 Å"}, "shortest_distances_of_other_pairs_Å": {"Fe–Fe": 3.43, "Pd–Pd": 3.43}, "lowest_mixture_of_other_formulas": [{"formula": "FePdSb6", "space_group": "C2/m", "share_of_atoms": 0.667, "formation_energy_eV_per_atom": -0.138, "structure_is_from": "the Materials Project"}, {"formula": "Fe", "share_of_atoms": 0.167}, {"formula": "Sb", "share_of_atoms": 0.167}], "energy_above_that_mixture_meV_per_atom": 58}, "structure": {"cell": {"a": 5.711, "b": 3.428, "c": 13.122, "beta": 89.89}, "sites": [["Fe", "1a", 0, 0, 0], ["Fe", "2n", 0.4996, 0.5, 0.7517], ["Pd", "1c", 0, 0, 0.5], ["Sb", "2m", 0.1994, 0, 0.6876], ["Sb", "2m", 0.2039, 0, 0.1791], ["Sb", "2n", 0.305, 0.5, 0.9282], ["Sb", "2n", 0.3199, 0.5, 0.4242]], "relaxed_in": "r²SCAN", "before_relaxation": {"source": "a calculated one, made by putting other elements into a structure from the Materials Project or the Crystallography Open Database and relaxing it with the learned potential PET-OMat", "space_group": "P2/m", "cell": {"a": 5.782, "b": 3.381, "c": 13.068, "beta": 90.22}, "sites": [["Fe", "1a", 0, 0, 0], ["Fe", "2n", 0.497, 0.5, 0.753], ["Pd", "1c", 0, 0, 0.5], ["Sb", "2m", 0.197, 0, 0.6904], ["Sb", "2m", 0.2073, 0, 0.1734], ["Sb", "2n", 0.2984, 0.5, 0.9299], ["Sb", "2n", 0.3216, 0.5, 0.4218]]}}, "notes_on_the_results": {"notes": ["The formation energy is relative to ferromagnetic bcc Fe, fcc Pd (ferromagnetic in r²SCAN, unlike the real metal; the moments lower that metal by about 10 meV per Pd atom) and rhombohedral Sb.", "The magnetic order is undecided, since the lowest states are too close to rank with confidence."]}, "run_times": {"relaxation_and_ground_state": ["The learned potential PET-OMat, first guess at the structure, which DFT may not use (12 atoms): 13 s on 4 vCPUs (AMD EPYC).", "r²SCAN single point, 2 runs (12 atoms): 14 s (180 k-points, light settings) and 23 s (40 k-points, spin-polarised) on 4 vCPUs (AMD EPYC).", "r²SCAN single point, 33 runs (spin-polarised): from 11 s (12 atoms, 180 k-points, light settings) to 1.7 min (24 atoms, 192 k-points) on 16 vCPUs (AMD EPYC), summing to 22 min.", "r²SCAN relaxation, 8 runs (spin-polarised): from 30 s (12 atoms, 160 k-points, 6 steps) to 2.5 min (24 atoms, 80 k-points, 8 steps) on 16 vCPUs (AMD EPYC), summing to 10 min.", "r²SCAN single point with band energies (24 atoms, 192 k-points, bands at 144 k-points, spin-polarised): 2.1 min on 16 vCPUs (AMD EPYC).", "r²SCAN single point with density of states (24 atoms, 42 k-points, 336-point k-mesh for the density of states, spin-polarised): 58 s on 16 vCPUs (AMD EPYC).", "r²SCAN+SOC single point with density of states (24 atoms, 42 k-points, 336-point k-mesh for the density of states): 4.1 min on 16 vCPUs (AMD EPYC).", "Together these used 10 vCPU-hours."]}}